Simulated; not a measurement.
{"formula": "SeO2", "space_group": "P4_12_12", "property": "Raman spectrum", "method": {"name": "harmonic modes at Γ, from force constants, Born charges and Raman tensors by perturbation theory in r²SCAN, with Placzek's formula for a powder's areas at 532 nm and 300 K, off resonance", "program": "Our DFT code, with our own scripts for the modes, their symmetries and their areas", "known_error": "In our tests on 40 insulators, half of 110 measured Raman lines were met within 1.4%, and nine in ten within 7%; none of those crystals had an imaginary mode at Γ."}, "notes": ["Strongest means of largest area. Widths aren't calculated, and a narrow line may stand taller.", "A mode whose frequency is imaginary or zero has no Raman strength.", "Only a few kinds of bond are examined in naming a mode's motion, so it may also stretch others.", "A negative frequency is an imaginary one.", "Stability away from Γ wasn't calculated.", "The remaining notes are on the crystal's structure and ground state.", "The gap in r²SCAN is typically 20 to 30% too narrow, by our tests."], "caution": "Some of these results are doubtful; see the notes after them.", "structure": {"cell": {"a": 4.967, "c": 7.152}, "sites": [["Se", "4a", 0.0624, 0.0624, 0], ["O", "8b", 0.1452, 0.253, 0.183]], "relaxed_in": "r²SCAN", "starting_structure": "a calculated one from the Alexandria database"}, "values": {"lines_allowed_by_symmetry": 21, "strongest_line_cm-1": null, "strongest_line_percent_of_area": null, "strongest_line_efficiency_1e-9_per_cm_per_sr": null, "total_efficiency_1e-9_per_cm_per_sr": null, "lines": [{"frequency_cm-1": -87, "symmetry": "B1", "area_percent_of_strongest": null, "kinetic_energy_and_motion": "Se 86%; shifts SeO₂ groups"}, {"frequency_cm-1": 67, "symmetry": "B1", "area_percent_of_strongest": null, "kinetic_energy_and_motion": "O 65%, Se 35%; shifts SeO₂ groups"}, {"frequency_cm-1": 126, "symmetry": "E", "area_percent_of_strongest": null, "kinetic_energy_and_motion": "O 67%, Se 33%; shifts SeO₂ groups"}, {"frequency_cm-1": 151, "symmetry": "A1", "area_percent_of_strongest": null, "kinetic_energy_and_motion": "Se 69%, O 31%; shifts SeO₂ groups"}, {"frequency_cm-1": 153, "symmetry": "E", "area_percent_of_strongest": null, "kinetic_energy_and_motion": "Se 76%, O 24%; shifts SeO₂ groups"}, {"frequency_cm-1": 179, "symmetry": "B2", "area_percent_of_strongest": null, "kinetic_energy_and_motion": "Se 83%, O 17%; shifts SeO₂ groups"}, {"frequency_cm-1": 191, "symmetry": "B1", "area_percent_of_strongest": null, "kinetic_energy_and_motion": "O 63%, Se 37%; turns SeO₂ groups"}, {"frequency_cm-1": 200, "symmetry": "B1", "area_percent_of_strongest": null, "kinetic_energy_and_motion": "O 84%, Se 16%; turns SeO₂ groups"}, {"frequency_cm-1": 205, "symmetry": "E", "area_percent_of_strongest": null, "kinetic_energy_and_motion": "O 59%, Se 41%; shifts SeO₂ groups"}, {"frequency_cm-1": 210, "symmetry": "A1", "area_percent_of_strongest": null, "kinetic_energy_and_motion": "O 89%; turns SeO₂ groups"}, {"frequency_cm-1": 261, "symmetry": "B2", "area_percent_of_strongest": null, "kinetic_energy_and_motion": "O 99%; turns SeO₂ groups"}, {"frequency_cm-1": 296, "symmetry": "E", "area_percent_of_strongest": null, "kinetic_energy_and_motion": "O 87%; turns SeO₂ groups"}, {"frequency_cm-1": 324, "symmetry": "E", "area_percent_of_strongest": null, "kinetic_energy_and_motion": "O 89%; turns SeO₂ groups"}, {"frequency_cm-1": 405, "symmetry": "E", "area_percent_of_strongest": null, "kinetic_energy_and_motion": "O 82%, Se 18%; bends SeO₂ groups"}, {"frequency_cm-1": 423, "symmetry": "A1", "area_percent_of_strongest": null, "kinetic_energy_and_motion": "O 94%; bends SeO₂ groups"}, {"frequency_cm-1": 454, "symmetry": "B2", "area_percent_of_strongest": null, "kinetic_energy_and_motion": "O 95%; bends SeO₂ groups"}, {"frequency_cm-1": 686, "symmetry": "B1", "area_percent_of_strongest": null, "kinetic_energy_and_motion": "O 74%, Se 26%; stretches Se–O antisymmetrically"}, {"frequency_cm-1": 723, "symmetry": "E", "area_percent_of_strongest": null, "kinetic_energy_and_motion": "O 79%, Se 21%; stretches Se–O"}, {"frequency_cm-1": 726, "symmetry": "A1", "area_percent_of_strongest": null, "kinetic_energy_and_motion": "O 86%; stretches Se–O symmetrically"}, {"frequency_cm-1": 850, "symmetry": "E", "area_percent_of_strongest": null, "kinetic_energy_and_motion": "O 84%, Se 16%; stretches Se–O"}, {"frequency_cm-1": 862, "symmetry": "B2", "area_percent_of_strongest": null, "kinetic_energy_and_motion": "O 90%; stretches Se–O symmetrically"}], "optical_modes_by_where_symmetry_allows_them": {"Raman": "4A1 + 5B1 + 4B2", "infrared": "4A2", "Raman and infrared": "8E"}, "mean_electronic_permittivity": 4.57}, "ground_state": {"method": "r²SCAN", "program": "our DFT code", "energy_above_hull_meV_per_atom": 57, "magnetic_order": "none"}, "repeats": [{"of": "the Raman spectrum", "report": ["Where the record gives no value, any figure that this repeat has for it isn't a value either.", "The force constants were calculated again, by displacements in VASP with r²SCAN, on the first calculation's structure, with no atom relaxed again. The highest mode lies at 875 cm⁻¹. The lowest lies at 75i."]}], "notes_on_the_results": {"notes": ["By the unsettled areas, the line of largest area above 50 cm⁻¹, at 726 cm⁻¹ and of symmetry A1, has an efficiency of 1958 × 10⁻⁹ per cm and steradian, and 52% of the area of all the transverse lines above 50 cm⁻¹. Together, they have 3743 × 10⁻⁹ per cm and steradian.", "No strongest line or area counts as a value, since the structure is unstable as calculated.", "In the vibration at 726 cm⁻¹, with the largest move of an atom taken as 0.1 Å, the first-order changes of length include +0.11 Å for Se–O (1.67 Å long).", "With a least direct gap of only 2.89 eV in r²SCAN, the Raman strengths are rough, and in our test a gap of 1.2 eV gave ZnO the wrong strongest line. They grow fast as a gap narrows, so any error in the gap shows in them, and a laser of 2.33 eV that is near the real gap, or above it, gives other strengths, by resonance.", "An imaginary frequency means that in r²SCAN the crystal would distort along that vibration. Moving the atoms along the vibration at 87i cm⁻¹ would lower the space group to P2_12_12_1.", "Polar modes are given at their transverse frequencies, with only the Raman area that is scattered within about 15 cm⁻¹ of those. Their longitudinal and oblique waves scatter at other frequencies, up to 870 cm⁻¹, and are left out of the lines, the total and the shares.", "An imaginary mode, A2 at 77i cm⁻¹, isn't Raman-active, and so isn't among the lines.", "The remaining notes are on the crystal's structure and ground state.", "The crystal lies 57 meV per atom above another structure of this formula, a measured one (COD 9008418) in space group P4_2/mbc, whose strongest bonds, judged by their lengths, form chains."]}, "run_times": {"this_property": ["Our DFT code, r²SCAN DFPT Γ-point phonons, permittivity and Born charges with their ground state (12 atoms, 96 k-points, further k-points of its own for the field's response): 40 s on 16 vCPUs (Intel Xeon).", "Our DFT code, r²SCAN DFPT Raman tensors and χ⁽²⁾ with their ground state (12 atoms, 100 k-points, further k-points of its own for the field's response): 54 s on 16 vCPUs (Intel Xeon).", "Together these used 25 vCPU-minutes."]}}